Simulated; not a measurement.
{"title": "Diffusion of Ga through HfC, by C vacancies", "series": ["Ga in conducting carbides, on a non-metal's site", "Guests in HfC, on the C site"], "method": "Plane-wave PAW DFT in our DFT code, in a neutral periodic cell of the ideal crystal, of fixed size, at 0 K, with no zero-point energy or spin–orbit coupling. The learned potential PET-OMat-S 1.0 proposed starting structures, and gives none of the values. r²SCAN relaxed them with quicker settings: a 2×2×2 k-mesh, a smearing of 0.2 eV, coarser grids, larger cores for a host's late metals, and plane waves that fade out around 390 eV. r²SCAN's energies are single points at those structures, on a 5×5×5 mesh (interpolated from a coarser one) with that cutoff at 390 eV and a search for lower electronic and magnetic states, and are extrapolated from a smearing of 0.1 eV to none. PBEsol, RPBE and optB86b-vdW gave single points on the coarse mesh, with spin only where r²SCAN has moments and with those structures stretched to each one's own lattice, and take r²SCAN's correction for the mesh.", "search": "The potential found 9 forms and tried 49 paths between them. r²SCAN then made 10 relaxations, screened the saddles that could matter by single points, and made 3 climbing-image elastic bands, from bent starts. No saddle's vibrations were calculated. The search allows one vacancy, within 6.0 Å of the guest, and at most one host atom on a wrong site, so it leaves out clusters of vacancies. This is diffusion through the perfect lattice, while in a real film grain boundaries are often much faster.", "definitions": "The migration barrier is the highest saddle of the lowest path found on which the guest can travel without end, over the defect's lowest form. The pair has to travel as a whole, so the vacancy must also get round the guest, or leave it and come back. A binding energy is positive where the two attract. The activation energies are the highest saddle over the lone guest on its site, with and without the cost of making the vacancy, and hold at low temperature while few guests are paired. But where a vacancy costs less than the binding energy, most guests on these sites are paired in equilibrium, so the one with equilibrium vacancies counts from the pair, and equals the migration barrier. Clusters aren't allowed for. A guest that prefers another sort of site has to pay that difference too. A removed host atom goes to a reservoir at either of two limits. Each is where the host meets that pure element (hexagonal close-packed Hf; diamond) or, if that comes first, where the other element's vacancies cost nothing. Each method has its own limits, which are named as in r²SCAN. These are outer bounds, which ignore antisites, the host's other compounds and any that the guest would form. A relaxation volume is by how much the defect would swell a free crystal, and directions are on the conventional cell's three axes.", "known_errors": "Against measurements, the main method's activation energies with equilibrium vacancies, taken at a pure element's chemical potential or midway between the two and not at these records' narrower limits, were 51% off on average (2.25 eV, and at worst 101% too high, for Mo in MoSi₂) for 10 cases in TiC, ZrC, NbC, NiAl, MoSi₂, TiSi₂, CoSi₂ and TiN, and 9 were too high. That misses our mark for the values. The other functionals erred alike. The cell's size and the search's limits explain a part. The rest, which wasn't tested, is probably that real samples are off stoichiometry, and diffuse by clusters of defects or along boundaries. So diffusion in a real film may be many decades faster. The barrier wasn't checked apart from the other terms. In tests, a final mesh 1.6 times as dense moved 9 barriers by 0.01 eV on average (0.4% of their size, and 0.03 eV at most), and 21 vacancies' formation energies by 0.03 eV on average (1.4% of their size, and 0.13 eV at most). Cells of twice the size moved 14 barriers by 0.09 eV on average (3.0% of their size, and 0.39 eV at most), and 12 vacancies' formation energies by 0.07 eV on average (2.3% of their size, and 0.29 eV at most). VASP in our DFT code's place moved 7 barriers by 0.01 eV on average (0.3% of their size, and 0.02 eV at most), and 4 vacancies' formation energies by 0.01 eV on average (0.3% of their size, and 0.02 eV at most). The search can miss a lower path or form. Of 53 routes that a test searched again, twice as hard and with other potentials, 4 ended with a saddle or a resting form over 0.1 eV lower, and 2 with one that much higher, by up to 23% of the barrier. Binding energies are less sure in proportion. The denser mesh moved 7 of them by 0.03 eV on average (9% of their size, and 0.06 eV at most), and the larger cells moved 10 by 0.04 eV (10%, and 0.14 eV at most).", "host": {"name": "HfC", "structure": "rock salt", "space_group": "Fm-3m (225)", "r²SCAN lattice constants, Å": [4.641, 4.641, 4.641], "r²SCAN bulk modulus, GPa": 245, "supercell": "128 sites, at least 13.13 Å from their images", "formation energy, eV per atom": {"r²SCAN": -1.14, "PBEsol": -1.0, "RPBE": -0.97, "optB86b-vdW": -1.05}, "r²SCAN mean Bader charges, e": {"Hf": 2.07, "C": -2.07}, "r²SCAN chemical potentials, in eV from the pure elements'": {"Hf-rich (where C vacancies cost nothing)": {"Hf": -0.84, "C": -1.44}, "C-rich": {"Hf": -2.28, "C": 0.0}}}, "values": {"migration barrier, eV": {"r²SCAN": 3.38, "PBEsol": 3.24, "RPBE": 3.07, "optB86b-vdW": 3.34}, "vacancy's formation energy, eV": {"against pure C": {"r²SCAN": 1.44, "PBEsol": 1.22, "RPBE": 1.12, "optB86b-vdW": 1.42}, "Hf-rich (where C vacancies cost nothing)": {"r²SCAN": 0.0, "PBEsol": 0.0, "RPBE": 0.0, "optB86b-vdW": 0.0}, "C-rich": {"r²SCAN": 1.44, "PBEsol": 1.22, "RPBE": 1.12, "optB86b-vdW": 1.42}}, "activation energy with equilibrium vacancies, eV": {"Hf-rich (where C vacancies cost nothing)": {"r²SCAN": 3.38, "PBEsol": 3.24, "RPBE": 3.07, "optB86b-vdW": 3.34}, "C-rich": {"r²SCAN": 4.72, "PBEsol": 4.34, "RPBE": 4.08, "optB86b-vdW": 4.64}}, "binding energy of the lowest pair, eV": {"r²SCAN": 0.1, "PBEsol": 0.12, "RPBE": 0.1, "optB86b-vdW": 0.12}, "activation energy at a fixed concentration of vacancies, eV": {"r²SCAN": 3.27, "PBEsol": 3.12, "RPBE": 2.96, "optB86b-vdW": 3.22}, "r²SCAN binding energy of a pair 5.68 Å apart, eV": 0.06, "the path's highest hop that moves the guest": {"in which": "the guest moves 3.16 Å", "its top over the lowest pair, eV": {"r²SCAN": 2.26, "PBEsol": 2.39, "RPBE": 2.18, "optB86b-vdW": 2.44}}, "directions": "That barrier is for travel in all three dimensions.", "agreement": "r²SCAN, PBEsol, RPBE and optB86b-vdW put the migration barrier from 3.07 to 3.38 eV, a spread of 9% of r²SCAN's value."}, "rates": {"about": "Each is log₁₀ of a rate in s⁻¹, as ν exp(−E/kT) with that functional's energy. ν is 17 THz, the frequency in a sine-shaped well of the limiting hop's r²SCAN height, length and mass. That leaves out the entropy and the number of equivalent hops, which can add two or more decades, and an error of 0.1 eV is 0.75 decades at 400 °C.", "one pair's passages over the highest saddle": {"100 °C": {"r²SCAN": -32.4, "PBEsol": -30.5, "RPBE": -28.2, "optB86b-vdW": -31.8}, "400 °C": {"r²SCAN": -12.1, "PBEsol": -11.0, "RPBE": -9.7, "optB86b-vdW": -11.7}, "800 °C": {"r²SCAN": -2.6, "PBEsol": -2.0, "RPBE": -1.2, "optB86b-vdW": -2.4}}}, "the lowest form, in r²SCAN": {"form": "The guest is on a site of C, 0.06 Å from its centre. Empty site: C (3.2 Å from the guest).", "guest's nearest atoms' distances, Å": {"Hf": [2.49, 2.49, 2.5, 2.5, 2.54, 2.54]}, "guest's moment, μB": 0.0, "relaxation volume, Å³": 12.6, "atoms around the guest (x y z from it, Å)": "Hf 0.00 2.49 -0.16; Hf 0.00 -0.16 2.49; Hf -2.50 -0.04 -0.04; Hf 2.50 -0.04 -0.04; Hf 0.00 -2.54 -0.05; Hf 0.00 -0.05 -2.54; C -2.32 -0.04 2.29; C -2.32 2.29 -0.04; C 2.32 -0.04 2.29; C 2.32 2.29 -0.04; C 0.00 -2.36 2.30; C 0.00 2.30 -2.36; C -2.33 -2.37 -0.04; C -2.33 -0.04 -2.37; C 2.33 -2.37 -0.04; C 2.33 -0.04 -2.37; C 0.00 -2.37 -2.37"}, "the highest saddle, in r²SCAN": {"on a hop in which": "an atom of C moves 2.12 Å", "that atom's nearest atoms' distances, Å": {"Ga": [2.0], "Hf": [2.15, 2.16, 2.19, 2.58], "C": [2.16]}, "guest's nearest atoms' distances, Å": {"C": [2.0], "Hf": [2.5, 2.51, 2.52, 2.52, 2.55, 2.56]}, "guest's Bader charge, e": -0.68, "guest's Bader volume, Å³": 15.8, "guest's moment, μB": 0.0, "relaxation volume, Å³": 18.7, "atoms around the guest (x y z from it, Å)": "C -1.31 0.85 1.25; Hf 0.23 -0.07 2.49; Hf 0.09 2.50 -0.15; Hf -2.50 -0.08 -0.29; Hf 0.08 -2.52 -0.07; Hf 2.55 0.00 -0.05; Hf 0.06 -0.02 -2.56; C -2.24 2.31 -0.05; C 0.07 -2.30 2.27; C -2.26 -2.33 -0.06; C 0.07 2.33 -2.37; C 2.42 0.00 2.29; C 2.39 2.32 -0.05; C -2.28 -0.02 -2.45; C 2.40 -2.34 -0.06; C 0.07 -2.34 -2.40; C 2.40 -0.01 -2.39"}, "path": {"about": "Energies here are r²SCAN's with the quicker settings, over form A, which is the lowest with the final ones. These hops can be repeated without end, and each round advances the guest by 1.64 Å along [1 0 1] on average.", "forms": {"A": {"energy, eV": 0.0, "form": "The guest is on a site of C, 0.06 Å from its centre. Empty site: C (3.2 Å from the guest)."}, "B": {"energy, eV": 2.63, "form": "The guest is on a site of C, 0.07 Å from its centre. Empty or shared sites: C (3.3 Å from the guest), C (3.3 Å from the guest). An atom of C (2.0 Å from the guest) lies off the sites, 1.51 Å from an atom of C."}}, "hops": [{"from": "A", "to": "B", "in which": "an atom of C moves 2.12 Å", "top, eV": 3.39}, {"from": "B", "to": "A", "in which": "an atom of C moves 2.12 Å", "top, eV": 3.39}, {"from": "A", "to": "A", "in which": "the guest moves 3.16 Å", "top, eV": 2.32}]}, "run_times": ["r²SCAN relaxation of the perfect supercell, in our DFT code (128 atoms): 133 s on 16 vCPUs (AMD EPYC).", "r²SCAN single points at the full cutoff, on the fine mesh with a search for lower electronic states, and on the coarse mesh, in our DFT code, 2 runs (127 to 128 atoms): 614 to 695 s each on 32 vCPUs (AMD EPYC).", "single points in PBEsol, RPBE, optB86b-vdW, in our DFT code, 2 runs (127 to 128 atoms): 283 to 339 s each on 8 vCPUs (AMD EPYC).", "relaxations of a reference crystal or molecule in each functional, in our DFT code, 8 runs (2 to 8 atoms): 4 to 217 s each on 8 vCPUs (AMD EPYC, Intel Xeon).", "a search for forms and paths with the learned potential PET-OMat-S 1.0, which only proposes structures (127 atoms): 1,489 s on 8 vCPUs (AMD EPYC).", "a stretch of the search for the lowest path, which is many r²SCAN relaxations and elastic bands, in our DFT code (127 atoms): 109 s on one H100.", "r²SCAN single points at the full cutoff, on the fine mesh with a search for lower electronic states, and on the coarse mesh, in our DFT code, 5 runs (127 to 128 atoms): 38 to 55 s each on one H100.", "single points in PBEsol, RPBE, optB86b-vdW, in our DFT code, 2 runs (127 to 128 atoms): 13 to 30 s each on one H100.", "a search for single sites' forms with the learned potential PET-OMat-S 1.0, which only proposes structures, 2 runs (127 to 128 atoms): 47 to 535 s each on 4 vCPUs (AMD EPYC, Intel Xeon).", "r²SCAN relaxations of one site, in our DFT code, 2 runs (127 to 128 atoms): 105 to 346 s each on 8 vCPUs (AMD EPYC, AMD EPYC 9755)."]}